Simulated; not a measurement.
{"formula": "CsLi2BaCl5", "space_group": "P4/mmm", "property": "electric field gradients and quadrupole couplings", "method": {"name": "r²SCAN+rVV10", "program": "dft", "known_error": "In our tests on 74 crystals, 83 quadrupole couplings of various elements lay typically 10% from the measured ones, and within 25% four times in five, though small ones can be far off."}, "notes": ["The gradients are for atoms at rest. Vzz is the tensor's principal value of largest size. A coupling is the size of eQVzz/h, for the isotope's tabulated quadrupole moment Q (Stone, IAEA, INDC(NDS)-0833, 2021). A site's number counts its element's sites in the structure's order.", "The remaining notes are on the crystal's structure and ground state.", "The gap of a halide in r²SCAN+rVV10 is typically 25 to 35% too narrow, by our tests."], "values": {"sites": {"Cs": {"Vzz_1e21_V_per_m2": 4.82, "asymmetry": 0.0, "isotope": "133Cs", "quadrupole_coupling_size_MHz": 0.4, "highest_NQR_line_MHz": 0.086}, "Li": {"Vzz_1e21_V_per_m2": 0.007, "asymmetry": 0.0, "isotope": "7Li", "quadrupole_coupling_size_MHz": 0.0067, "highest_NQR_line_MHz": 0.0033}, "Ba": {"Vzz_1e21_V_per_m2": -2.41, "asymmetry": 0.0, "isotope": "137Ba", "quadrupole_coupling_size_MHz": 13.7, "highest_NQR_line_MHz": 6.87}, "Cl1": {"Vzz_1e21_V_per_m2": 3.18, "asymmetry": 0.0, "Vzz_axis": "along c (towards a neighbouring Li)", "isotope": "35Cl", "quadrupole_coupling_size_MHz": 6.29, "highest_NQR_line_MHz": 3.14}, "Cl2": {"Vzz_1e21_V_per_m2": 1.87, "asymmetry": 0.53, "Vzz_axis": "at right angles to c", "isotope": "35Cl", "quadrupole_coupling_size_MHz": 3.7, "highest_NQR_line_MHz": 1.94}}}, "structure": {"cell": {"a": 4.99, "c": 9.505}, "sites": [["Cs", "1a", 0, 0, 0], ["Li", "2h", 0.5, 0.5, 0.242], ["Ba", "1b", 0, 0, 0.5], ["Cl", "1c", 0.5, 0.5, 0], ["Cl", "4i", 0, 0.5, 0.3009]], "relaxed_in": "r²SCAN+rVV10", "starting_structure": "a calculated one from the Alexandria database"}, "ground_state": {"method": "r²SCAN+rVV10", "program": "dft", "energy_above_hull_meV_per_atom": 4, "magnetic_order": "none"}, "notes_on_the_results": {"notes": ["By Löwdin's projections, Cl1's p orbital along the axis of Vzz holds 1.90 electrons, and the two across it 1.87 each on average; Cl2's p orbital along the axis of Vzz holds 1.88 electrons, and the two across it 1.85 each on average. These counts move charge from anions to cations, so they compare only between sites with like neighbours, and to about 0.03 electron. In our tests an imbalance of under 0.2 electron followed the gradient poorly."]}, "run_times": {"this_property": ["r²SCAN+rVV10 single point with electric field gradients (9 atoms, 192 k-points): 20 s on 4 vCPUs (Intel Xeon).", "r²SCAN+rVV10 single point (9 atoms, 192 k-points): 21 s on 4 vCPUs (Intel Xeon).", "Together these used 2.7 vCPU-minutes."]}}